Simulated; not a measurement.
{"formula": "NpOsSi", "space_group": "Pnma", "property": "Mössbauer parameters", "of": {"nucleus": "189Os"}, "method": {"name": "r²SCAN", "program": "dft", "known_error": "These runs use the DFT code's usual PAW data, as the ground state did."}, "notes": ["The parameters are for atoms at rest. Velocities are for the γ ray of 36.2 keV. The coupling is eQVzz, for the ground level's tabulated quadrupole moment Q of +860 mb (Stone, IAEA, INDC(NDS)-0833, 2021).", "The hyperfine field rests on the calculated magnetic order, leaves out its orbital and dipolar parts, which can be as large, and isn't given as a value. It has hardly been tested at this nucleus, and may be several times off.", "The isomer shift is against a source of ¹⁸⁹Ir, from the density at the nucleus by a straight line that is fitted to the measured shifts of 5 sites. So few sites, none of them in an alloy, make the known error itself unsure, and three of them are complex ions, which we calculated in salts of our own choice. We haven't compared this nucleus's calculated couplings with measured ones.", "Spin–orbit coupling is left out, which can move the gradients at and beside Np and Os. In our tests it moved some heavy elements' by next to nothing, and Bi's in Bi₂Se₃ by over half.", "The gradients are those of the magnetic state, whose order, uneven filling of the orbitals or slight distortion can give a site a gradient or an asymmetry that the structure's symmetry forbids.", "A range runs over a site's atoms, which the magnetic state makes differ.", "The remaining notes are on the crystal's structure and ground state.", "A partly filled 5f shell has several states in r²SCAN, and a calculation can end in one that is up to 0.1 eV per atom above the lowest, with another gap and another ranking of the magnetic orders. In our tests, r²SCAN's volumes for metals with moments on uranium, plutonium or americium ran from 6% too small to 15% too large.", "The ground state's moments on neptunium are the spins alone, without the orbital moments that spin–orbit coupling brings. The real moments on neptunium, and their order, may be quite different, and in many such metals they vanish.", "DFT can miss strong correlation in the 5f bands of neptunium, so the real states at the Fermi level may be quite different.", "r²SCAN can give a metal moments that are too large, or that the real one lacks, and can choose the wrong order."], "caution": "The crystal's structure or ground state is in some doubt; see the notes after the results.", "structure": {"cell": {"a": 7.222, "b": 4.321, "c": 6.862}, "sites": [["Np", "4c", 0.0207, 0.25, 0.1728], ["Os", "4c", 0.3565, 0.25, 0.9294], ["Si", "4c", 0.1954, 0.25, 0.6115]], "relaxed_in": "r²SCAN", "starting_structure": "a calculated one from the Alexandria database"}, "values": {"sites": {"Os": {"isomer_shift_mm_per_s": {"from": -0.5, "to": -0.44}, "quadrupole_coupling_mm_per_s": {"from": 6.56, "to": 7.07}, "Vzz_1e21_V_per_m2": {"from": 9.21, "to": 9.92}, "asymmetry": {"from": 0.34, "to": 0.57}, "Vzz_axis": "towards a neighbouring Si", "contact_hyperfine_field_T": null}}}, "ground_state": {"method": "r²SCAN", "program": "dft", "energy_above_hull_meV_per_atom": 0, "magnetic_order": "antiferromagnetic"}, "notes_on_the_results": {"notes": ["At Os the calculation gives a contact hyperfine field of size 16.3 to 17.9 T.", "By Löwdin's projections in the DFT code, Os's d orbitals hold 7.05 electrons, and dxy + dx²−y² − (dxz + dyz)/2 − dz² is +0.10, with z along the axis of Vzz. These counts move charge from anions to cations, so they compare only between sites with like neighbours, and to about 0.03 electron. A positive imbalance makes Vzz more positive, but uneven p orbitals, which aren't counted, often outweigh it.", "The remaining notes are on the crystal's structure and ground state.", "In its magnetic order, a distortion strains the crystal by up to 0.3%, which is averaged out in the structure that is given."]}, "run_times": {"this_property": ["r²SCAN single point with electric field gradients (24 atoms, 440 k-points, spin-polarised): 6.6 min on 16 vCPUs (Intel Xeon).", "r²SCAN single point with electric field gradients on a coarser k-mesh as a check (24 atoms, 216 k-points, spin-polarised): 4.1 min on 16 vCPUs (Intel Xeon).", "r²SCAN single point (24 atoms, 216 k-points, spin-polarised): 8.1 min on 16 vCPUs (Intel Xeon).", "Together these used 5.0 vCPU-hours."]}}